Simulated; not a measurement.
{"formula": "Ta5As4", "space_group": "I4/m", "property": "shifts of the vibrations at Γ with pressure", "method": {"name": "harmonic modes at Γ, from force constants by perturbation theory in r²SCAN, in cells with 2% less and more volume, with the shape and atoms relaxed", "program": "The DFT code, with our own scripts for the modes and their slopes", "known_error": "In our only test on a metal, Sb, the slope was nearly twice the measured one, while in 14 insulators without moments, half of 62 measured slopes, all under 10 cm⁻¹ per GPa, were met within 0.4."}, "notes": ["A Grüneisen parameter is −d ln ν/d ln V, and a slope is that times the frequency over the bulk modulus, both at zero pressure and 0 K.", "In our tests, two codes' Grüneisen parameters differed by up to 0.15 for lines above 170 cm⁻¹, and mostly by up to 0.4 for those from 90 to 150, and none under 90 was compared. For a line near 90 cm⁻¹ that pressure softens fast, they were −5.9 and −4.4.", "In our tests on 20 non-magnetic metals in r²SCAN, 1.5 times the k-points along each axis changed the highest line's Grüneisen parameter by 3% or less in 18, and by 10 and 14% in the other two.", "The k-points can move a metal's low modes far: in our tests a denser mesh raised one by half in one metal, and made a large imaginary one real in another.", "The values leave out spin–orbit coupling."], "caution": "Some of these results are doubtful; see the notes after them.", "structure": {"cell": {"a": 9.837, "c": 3.446}, "sites": [["Ta", "2a", 0, 0, 0], ["Ta", "8h", 0.3054, 0.3686, 0], ["As", "8h", 0.0526, 0.2826, 0]], "relaxed_in": "r²SCAN", "starting_structure": "a measured one from the Crystallography Open Database"}, "values": {"highest_mode_slope_cm-1_per_GPa": 2.7, "highest_mode_gruneisen_parameter": 1.44, "least_gruneisen_parameter_of_modes_from_50_cm-1": 0.1, "modes": [{"frequency_cm-1": 98, "symmetry": "Bg", "allowed_in": "Raman", "gruneisen_parameter": 0.1, "slope_cm-1_per_GPa": 0.1, "kinetic_energy_and_motion": "Ta 57%, As 43%"}, {"frequency_cm-1": 106, "symmetry": "Ag", "allowed_in": "Raman", "gruneisen_parameter": 2.3, "slope_cm-1_per_GPa": 1.8, "kinetic_energy_and_motion": "Ta 77%, As 23%"}, {"frequency_cm-1": 117, "symmetry": "Eg", "allowed_in": "Raman", "gruneisen_parameter": 1.5, "slope_cm-1_per_GPa": 1.3, "kinetic_energy_and_motion": "Ta 72%, As 28%"}, {"frequency_cm-1": 128, "symmetry": "Bg", "allowed_in": "Raman", "gruneisen_parameter": 2.6, "slope_cm-1_per_GPa": 2.5, "kinetic_energy_and_motion": "Ta 97%"}, {"frequency_cm-1": 129, "symmetry": "Eu", "allowed_in": "infrared", "gruneisen_parameter": 1.3, "slope_cm-1_per_GPa": 1.2, "kinetic_energy_and_motion": "Ta 81%, As 19%"}, {"frequency_cm-1": 137, "symmetry": "Au", "allowed_in": "infrared", "gruneisen_parameter": 1.7, "slope_cm-1_per_GPa": 1.7, "kinetic_energy_and_motion": "Ta 80%, As 20%"}, {"frequency_cm-1": 143, "symmetry": "Bu", "allowed_in": "neither Raman nor infrared", "gruneisen_parameter": 1.7, "slope_cm-1_per_GPa": 1.8, "kinetic_energy_and_motion": "Ta 95%"}, {"frequency_cm-1": 165, "symmetry": "Eu", "allowed_in": "infrared", "gruneisen_parameter": 1.4, "slope_cm-1_per_GPa": 1.6, "kinetic_energy_and_motion": "Ta 76%, As 24%"}, {"frequency_cm-1": 165, "symmetry": "Ag", "allowed_in": "Raman", "gruneisen_parameter": 1.2, "slope_cm-1_per_GPa": 1.4, "kinetic_energy_and_motion": "Ta 75%, As 25%"}, {"frequency_cm-1": 183, "symmetry": "Bu", "allowed_in": "neither Raman nor infrared", "gruneisen_parameter": 0.88, "slope_cm-1_per_GPa": 1.2, "kinetic_energy_and_motion": "As 95%"}, {"frequency_cm-1": 187, "symmetry": "Eg", "allowed_in": "Raman", "gruneisen_parameter": 1.13, "slope_cm-1_per_GPa": 1.6, "kinetic_energy_and_motion": "As 72%, Ta 28%; stretches Ta–As"}, {"frequency_cm-1": 196, "symmetry": "Ag", "allowed_in": "Raman", "gruneisen_parameter": 0.87, "slope_cm-1_per_GPa": 1.2, "kinetic_energy_and_motion": "As 74%, Ta 26%; stretches Ta–As"}, {"frequency_cm-1": 198, "symmetry": "Bg", "allowed_in": "Raman", "gruneisen_parameter": 0.67, "slope_cm-1_per_GPa": 1.0, "kinetic_energy_and_motion": "As 65%, Ta 35%; stretches Ta–As"}, {"frequency_cm-1": 202, "symmetry": "Au", "allowed_in": "infrared", "gruneisen_parameter": 0.46, "slope_cm-1_per_GPa": 0.7, "kinetic_energy_and_motion": "As 55%, Ta 45%; stretches Ta–As"}, {"frequency_cm-1": 217, "symmetry": "Eu", "allowed_in": "infrared", "gruneisen_parameter": 0.76, "slope_cm-1_per_GPa": 1.2, "kinetic_energy_and_motion": "As 52%, Ta 48%; stretches Ta–As"}, {"frequency_cm-1": 238, "symmetry": "Ag", "allowed_in": "Raman", "gruneisen_parameter": 1.66, "slope_cm-1_per_GPa": 2.9, "kinetic_energy_and_motion": "As 78%, Ta 22%; stretches Ta–As"}, {"frequency_cm-1": 247, "symmetry": "Bg", "allowed_in": "Raman", "gruneisen_parameter": 1.64, "slope_cm-1_per_GPa": 3.0, "kinetic_energy_and_motion": "As 89%; stretches Ta–As"}, {"frequency_cm-1": 254, "symmetry": "Eu", "allowed_in": "infrared", "gruneisen_parameter": 1.44, "slope_cm-1_per_GPa": 2.7, "kinetic_energy_and_motion": "As 80%, Ta 20%; stretches Ta–As"}], "bulk_modulus_GPa": 137, "percent_change_of_axes_for_1_percent_of_volume": {"a": 0.32, "c": 0.36}}, "ground_state": {"method": "r²SCAN", "program": "dft", "energy_above_hull_meV_per_atom": 0, "magnetic_order": "none"}, "notes_on_the_results": {"notes": ["If it's really a metal, free electrons largely hide the infrared lines.", "A separate calculation of its harmonic spectrum, by frozen waves, found no imaginary mode at its own wavevectors."]}, "run_times": {"this_property": ["r²SCAN relaxation in a fixed cell, 5 runs (9 atoms, 625 k-points): from 12 s (3 steps) to 17 s (4 steps) on 16 vCPUs (AMD EPYC), summing to 71 s.", "r²SCAN DFPT Γ-point phonons with their ground state, 3 runs (9 atoms, 625 k-points): 32 to 42 min each on 16 vCPUs (AMD EPYC), summing to 1.9 h.", "Together these used 31 vCPU-hours."]}}